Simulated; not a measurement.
{"formula": "Al(OH)3", "space_group": "P2_1/c", "property": "spin–orbit splittings at the band edges", "method": {"name": "r²SCAN with spin–orbit coupling", "program": "dft", "known_error": "In our tests on 11 semiconductors with no atom heavier than tellurium, r²SCAN's split-off energies were typically 5% under the measured ones (in Carrier and Wei, arXiv:cond-mat/0403409), while its gaps are usually too narrow, and its spin splittings have had only one test against measurement (Sakano et al., arXiv:1205.3005)."}, "notes": ["The bands, and so the gap, were made self-consistent with spin–orbit coupling, with no atom moved.", "The crystal has an inversion, which with time reversal keeps every level twofold, so no band's spins are split.", "Coordinates of k are in the reciprocal axes of the conventional cell.", "The remaining notes are on the crystal's structure and ground state.", "A real form can lie above another if it is made at high pressure or temperature. DFT can also misrank two forms, as r²SCAN puts rutile above anatase, and hcp Co above bcc.", "The gap in r²SCAN+rVV10 is typically 20 to 30% too narrow, by our tests."], "values": {"r²SCAN_gap_without_the_coupling_eV": 6.13, "r²SCAN_gap_with_the_coupling_eV": 6.13, "valence_top_at": "near k = (0, 0, 0.33)", "conduction_bottom_at": "Γ", "valence_spin_splitting_meV": 0, "valence_spin_splitting_coefficient_α_eV_Å": 0, "conduction_spin_splitting_meV": 0, "conduction_spin_splitting_coefficient_α_eV_Å": 0}, "structure": {"cell": {"a": 5.026, "b": 8.605, "c": 10.503, "beta": 118.28}, "sites": [["Al", "4e", 0.0298, 0.1653, 0.5035], ["Al", "4e", 0.4635, 0.6678, 0.4966], ["O", "4e", 0.1627, 0.6929, 0.8826], ["O", "4e", 0.2453, 0.1765, 0.3954], ["O", "4e", 0.2436, 0.5097, 0.1131], ["O", "4e", 0.2535, 0.6721, 0.6087], ["O", "4e", 0.2603, 0.0114, 0.8877], ["O", "4e", 0.3389, 0.1913, 0.1178], ["H", "4e", 0.0263, 0.7319, 0.7862], ["H", "4e", 0.0593, 0.0395, 0.8708], ["H", "4e", 0.2579, 0.5057, 0.2091], ["H", "4e", 0.2935, 0.0957, 0.1509], ["H", "4e", 0.3333, 0.0802, 0.3849], ["H", "4e", 0.386, 0.7044, 0.7084]], "relaxed_in": "r²SCAN+rVV10", "starting_structure": "a measured one from the Crystallography Open Database"}, "ground_state": {"method": "r²SCAN+rVV10", "program": "dft", "energy_above_hull_meV_per_atom": 12, "magnetic_order": "none"}, "notes_on_the_results": {"notes": ["Without the coupling, neither edge is a threefold level that lies clear of the other bands, so no split-off energy is given.", "The remaining notes are on the crystal's structure and ground state.", "The crystal lies 12 meV per atom above another structure of this formula, one from the Materials Project in space group P2_12_12_1."]}, "run_times": {"this_property": ["r²SCAN single point, 2 runs (56 atoms): 8 s (24 k-points) and 15 s (90 k-points) on 16 vCPUs (AMD EPYC).", "r²SCAN single point with band energies, 3 runs (56 atoms, 24 k-points): from 8 s (bands at 22 k-points) to 13 s (bands at 47 k-points) on 16 vCPUs (AMD EPYC), summing to 29 s.", "r²SCAN+SOC single point with band energies (56 atoms, 24 k-points, with a search for the band edges over many further k-points): 21 s on 16 vCPUs (AMD EPYC).", "Together these used 19 vCPU-minutes."]}}